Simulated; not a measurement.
{"series": "on bare Ir(111): MH₄ dissociates at its bond to H", "what_changes": "the central atom M", "about": "These values are gathered from the members' own records, and the series may have further members that aren't given here. A pair of members is compared in the methods that have both. The methods disagree on it if two put it in opposite orders, each by more than any stated margin, and it's otherwise too close to tell if one is within that margin. Signs are counted likewise. A percentage is null where the mean size is within the margin. Agreement between methods doesn't show that they're right.", "quantities": [{"quantity": "the largest rise on the whole way from the reactants to the products, any desorption included, in eV", "methods_and_checks": ["Plane-wave PAW DFT on slabs in the DFT code, with no zero-point terms. A learned potential proposed the structures, r²SCAN+rVV10 converged them, and any other method is a single point on those. This sort of step missed our check against measurements. Against 10 barriers from the gas to the dissociation of H₂, CH₄ and NH₃ on elemental metals, derived from experiments, r²SCAN+rVV10 was off by 0.34 eV on average (55% of their mean size), and too low in 9. Of 24 differences over 0.3 eV between those cases, r²SCAN+rVV10 had the right sign in 24, and was off by 0.26 eV (35%) on average. Most of the references are for a rigid face, where ours relaxes. That of H₂ on Ru is on the way in from the gas, where ours is a later saddle. No precursor was checked. RPBE has no dispersion term, so can put a state that dispersion binds, as it does a large adsorbed molecule, far too high. The methods' agreement is therefore also counted without it."], "members": [{"member": "Ge", "note": "No saddle was found. Its own record lists a doubt.", "r²SCAN+rVV10": 0.0}, {"member": "Si", "note": "No saddle was found. Its own record lists a doubt.", "r²SCAN+rVV10": 0.0}]}]}